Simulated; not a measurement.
{"formula": "Ba3Cr2O8", "space_group": "R-3m", "property": "formation and cohesive energy", "units": {"formation energy": "eV per atom", "cohesive energy": "eV per atom"}, "notes": ["The measured volume is a single paper's, mostly at room temperature, and other papers' can differ from it by 1 or 2%.", "These energies are for 0 K, without zero-point motion, and without spin–orbit coupling unless their method names it.", "The starting structure is a measured one from the Crystallography Open Database, with 13 atoms in the primitive cell.", "The ground states with a U are in r²SCAN+U (U = 1 eV on Cr) and PBE+U (U = 2.8 eV on Cr).", "Each ground state has the lowest of a few collinear magnetic orders, which needn't be the real crystal's.", "A method without structure_from relaxed the crystal itself. Its time sums all of its runs on this crystal, with any search of magnetic orders. A method with structure_from starts from that ground state, whose runs its time leaves out, and so does one with relaxed_again_from, which then relaxes the crystal by its own method. Runs on elements and free atoms, which many crystals share, are mostly left out too. Machines differ, so like runs' times can differ severalfold. K-points are counted before symmetry."], "notes_on_several_methods": [{"methods": ["LDA", "BLYP", "PBE", "PBEsol", "revPBE", "RPBE", "PBE+D3", "revPBE+D3"], "note": "The ground state's runs didn't search the filling of the open d or f shell, so a state of lower energy, perhaps with a gap, may have been missed."}], "calculated": {"the local density approximation": [{"method": "LDA", "program": "dft", "notes": ["Its PAW files were made for PBE, and in tests two programs' LDA formation energies typically differed by 0.01 eV per atom, and by 0.02 in oxides."], "values": {"formation energy": -2.808}, "volume_above_measured_percent": -6.6, "magnetic_order": "ferromagnetic, undecided", "vCPU_hours": 1.8, "longest_run": "LDA relaxation (13 atoms, 200 k-points, spin-polarised, 10 steps): 87 s on 16 vCPUs (AMD EPYC)"}], "GGAs": [{"method": "BLYP", "program": "dft", "values": {"formation energy": -2.667}, "volume_above_measured_percent": 7.1, "magnetic_order": "ferromagnetic", "vCPU_hours": 1.7, "longest_run": "BLYP single point (26 atoms, 392 k-points, spin-polarised): 84 s on 16 vCPUs (Intel Xeon)"}, {"method": "PBE", "program": "dft", "values": {"formation energy": -2.521}, "volume_above_measured_percent": 2.5, "magnetic_order": "ferromagnetic", "vCPU_hours": 1.8, "longest_run": "PBE relaxation (13 atoms, 200 k-points, spin-polarised, 11 steps): 54 s on 16 vCPUs (AMD EPYC)"}, {"method": "PBEsol", "program": "dft", "values": {"formation energy": -2.573}, "volume_above_measured_percent": -2.9, "magnetic_order": "ferromagnetic", "vCPU_hours": 1.5, "longest_run": "PBEsol single point (52 atoms, 64 k-points, spin-polarised, light settings): 62 s on 16 vCPUs (AMD EPYC)"}, {"method": "revPBE", "program": "dft", "values": {"formation energy": -2.388}, "volume_above_measured_percent": 6.2, "magnetic_order": "ferromagnetic", "vCPU_hours": 1.6, "longest_run": "revPBE relaxation (13 atoms, 200 k-points, spin-polarised, 9 steps): 92 s on 16 vCPUs (AMD EPYC)"}, {"method": "RPBE", "program": "dft", "values": {"formation energy": -2.383}, "volume_above_measured_percent": 7.6, "magnetic_order": "ferromagnetic", "vCPU_hours": 1.6, "longest_run": "RPBE relaxation (13 atoms, 420 k-points, spin-polarised, 2 steps): 95 s on 16 vCPUs (Intel Xeon)"}], "GGAs with dispersion forces": [{"method": "PBE+D3", "program": "dft", "values": {"formation energy": -2.579}, "volume_above_measured_percent": -0.1, "magnetic_order": "ferromagnetic", "vCPU_hours": 1.8, "longest_run": "PBE+D3 relaxation (13 atoms, 486 k-points, spin-polarised, 2 steps): 74 s on 16 vCPUs (AMD EPYC)"}, {"method": "revPBE+D3", "program": "dft", "values": {"formation energy": -2.494}, "volume_above_measured_percent": 1.0, "magnetic_order": "ferromagnetic", "vCPU_hours": 2.2, "longest_run": "revPBE+D3 relaxation (13 atoms, 200 k-points, spin-polarised, 9 steps): 2.5 min on 16 vCPUs (AMD EPYC)"}], "meta-GGAs": [{"method": "r²SCAN", "program": "dft", "values": {"formation energy": -2.727, "cohesive energy": 5.48}, "volume_above_measured_percent": 0.0, "magnetic_order": "antiferromagnetic, undecided", "vCPU_hours": 4.8, "longest_run": "r²SCAN relaxation (13 atoms, 100 k-points, spin-polarised, 14 steps): 3.1 min on 16 vCPUs (AMD EPYC)"}, {"method": "r²SCAN+D3", "program": "dft", "values": {"formation energy": -2.76}, "volume_above_measured_percent": -1.1, "magnetic_order": "antiferromagnetic, undecided", "vCPU_hours": 4.6, "longest_run": "r²SCAN+D3 single point with band energies (26 atoms, 392 k-points, bands at 20 k-points, spin-polarised): 2.5 min on 16 vCPUs (AMD EPYC)"}, {"method": "r²SCAN+D4", "program": "dft", "values": {"formation energy": -2.771}, "volume_above_measured_percent": -0.9, "magnetic_order": "antiferromagnetic, undecided", "vCPU_hours": 5.0, "longest_run": "r²SCAN+D4 relaxation (13 atoms, 192 k-points, spin-polarised, 8 steps): 3.1 min on 16 vCPUs (AMD EPYC)"}, {"method": "r²SCAN+rVV10", "program": "dft", "values": {"formation energy": -2.782, "cohesive energy": 5.63}, "volume_above_measured_percent": -1.6, "magnetic_order": "antiferromagnetic, undecided", "vCPU_hours": 5.3, "longest_run": "r²SCAN+rVV10 relaxation (13 atoms, 100 k-points, spin-polarised, 13 steps): 3.4 min on 16 vCPUs (AMD EPYC)"}], "functionals with a Hubbard U": [{"method": "PBE+U", "program": "dft", "is_fitted_to_such_measurements": true, "notes": ["The reference energies of O₂, F₂, Cl₂ and each metal with a U, and most values of U, were fitted to measured formation enthalpies, which may have included this crystal's."], "values": {"formation energy": -2.65}, "volume_above_measured_percent": 2.8, "magnetic_order": "ferromagnetic", "vCPU_hours": 4.1, "longest_run": "PBE+U single point (52 atoms, 60 k-points, spin-polarised): 5.4 min on 16 vCPUs (AMD EPYC)", "notes_on_the_results": {"notes": ["Its relaxed structure has space group C2."]}}, {"method": "r²SCAN+U", "program": "dft", "is_fitted_to_such_measurements": true, "notes": ["The reference energies of O₂, F₂, Cl₂ and each metal with a U, and most values of U, were fitted to measured formation enthalpies, which may have included this crystal's."], "values": {"formation energy": -2.686}, "volume_above_measured_percent": 0.1, "magnetic_order": "ferromagnetic", "vCPU_hours": 7.4, "longest_run": "r²SCAN+U single point (52 atoms, 60 k-points, spin-polarised): 11 min on 16 vCPUs (AMD EPYC)", "notes_on_the_results": {"notes": ["Its relaxed structure has space group C2."]}}], "hybrid functionals": [{"method": "B3LYP", "program": "dft", "values": {"formation energy": -2.674}, "volume_above_measured_percent": 4.0, "magnetic_order": "antiferromagnetic, undecided", "vCPU_hours": 25, "longest_run": "B3LYP relaxation (26 atoms, 25 k-points, spin-polarised, 7 steps): 22 min on 16 vCPUs (AMD EPYC)"}, {"method": "HSE06", "program": "dft", "values": {"formation energy": -2.459}, "volume_above_measured_percent": 0.2, "magnetic_order": "antiferromagnetic, undecided", "vCPU_hours": 25, "longest_run": "HSE06 relaxation (26 atoms, 25 k-points, spin-polarised, 6 steps): 18 min on 16 vCPUs (AMD EPYC)"}, {"method": "HSE06+D3", "program": "dft", "values": {"formation energy": -2.551}, "volume_above_measured_percent": -3.1, "magnetic_order": "antiferromagnetic, undecided", "vCPU_hours": 29, "longest_run": "HSE06+D3 relaxation (26 atoms, 25 k-points, spin-polarised, 6 steps): 25 min on 16 vCPUs (AMD EPYC)"}, {"method": "HSEsol", "program": "dft", "values": {"formation energy": -2.543}, "volume_above_measured_percent": -3.5, "magnetic_order": "antiferromagnetic, undecided", "vCPU_hours": 28, "longest_run": "HSEsol relaxation (26 atoms, 25 k-points, spin-polarised, 7 steps): 42 min on 16 vCPUs (Intel Xeon)"}, {"method": "PBE0", "program": "dft", "values": {"formation energy": -2.479}, "volume_above_measured_percent": 0.1, "magnetic_order": "antiferromagnetic, undecided", "vCPU_hours": 29, "longest_run": "PBE0 relaxation (26 atoms, 25 k-points, spin-polarised, 6 steps): 38 min on 16 vCPUs (Intel Xeon)"}, {"method": "r²SCAN0", "program": "dft", "values": {"formation energy": -2.581}, "volume_above_measured_percent": -1.3, "magnetic_order": "antiferromagnetic, undecided", "vCPU_hours": 30, "longest_run": "r²SCAN0 single point with band energies (26 atoms, 30 k-points, bands at 2 k-points, spin-polarised): 23 min on 16 vCPUs (AMD EPYC)"}, {"method": "r²SCANh", "program": "dft", "values": {"formation energy": -2.675}, "volume_above_measured_percent": -0.4, "magnetic_order": "antiferromagnetic, undecided", "vCPU_hours": 20, "longest_run": "r²SCANh relaxation (26 atoms, 25 k-points, spin-polarised, 5 steps): 14 min on 16 vCPUs (AMD EPYC)"}]}}